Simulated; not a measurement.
{"formula": "ZrMnCuSi2", "space_group": "I-4m2", "property": "orbital make-up of the electronic states", "method": {"name": "r²SCAN, with Löwdin's projections of the states", "program": "our DFT code", "known_error": "In our tests on 61 crystals, our DFT code and VASP agreed within 0.05 eV on a centre and 1 point on a share nine times in ten, but another choice of orbitals often changes a share by 10 to 60% of itself, and typically moves a centre by 0.1 eV, or by 0.3 for an early metal's d and 0.7 for a metal's p."}, "notes": ["Our DFT code projects the states on free atoms' orbitals, made orthogonal by Löwdin's method, and our own script averages over energy, so counts and shares are approximate.", "A shell's centre is the mean energy of the middle 80% of its filled states, over all its element's atoms, and its marks are the means around their 10% and 90% points. Its count includes its share of the bonds, so a formally empty shell has one too.", "Energies are from the Fermi level, and states are counted down to −12 eV, or −17 for Zr 4d and Si 3p. A shell may have gaps between its marks, so its centre is a mean and needn't be a level. Weight in a distant band can pull a mark far out, and the centre too.", "Densities of states are of both spins, and are converged to about 5%, except beside narrow peaks and in dips. Those at the Fermi level are averaged over about 0.1 eV, so beside a steep edge they take in its tail.", "The rest of the states lies in shells that aren't named, such as most elements' outer s, or in no orbital, as between the atoms. Most metals' empty p shells aren't projected on, so their neighbours' counts and shares take in part of that weight.", "The remaining notes are on the crystal's structure and ground state.", "r²SCAN can give a metal moments that are too large, or that the real one lacks, and can choose the wrong order."], "caution": "The crystal's structure or ground state is in some doubt; see the notes after the results.", "structure": {"cell": {"a": 3.742, "c": 10.454}, "sites": [["Zr", "2a", 0, 0, 0], ["Mn", "2c", 0, 0.5, 0.25], ["Cu", "2d", 0, 0.5, 0.75], ["Si", "4e", 0, 0, 0.3898]], "relaxed_in": "r²SCAN", "starting_structure": "a calculated one from the Open Quantum Materials Database"}, "values": {"filled_shells": {"Zr 4d": {"electrons_per_atom": 3.2, "centre_eV": -2.55, "lower_mark_eV": -7.1, "upper_mark_eV": -0.5}, "Mn 3d": {"electrons_per_atom": 5.9, "centre_eV": -2.53, "lower_mark_eV": -4.8, "upper_mark_eV": -0.7}, "Cu 3d": {"electrons_per_atom": 9.7, "centre_eV": -4.02, "lower_mark_eV": -5.1, "upper_mark_eV": -2.5}, "Si 3p": {"electrons_per_atom": 3.2, "centre_eV": -4.06, "lower_mark_eV": -7.2, "upper_mark_eV": -1.4}}, "states_at_the_fermi_level_per_eV_per_atom": 0.29, "mean_states_per_eV_per_atom_in_ranges_from_the_fermi_level": {"−1.5 to 0 eV": 0.51, "−0.3 to 0 eV": 0.24, "0 to 0.3 eV": 0.39, "0 to 1.5 eV": 0.48}, "shares_at_the_fermi_level_percent": {"Mn 3d": 41, "Zr 4d": 35, "Si 3p": 10, "Cu 3d": 4, "the rest": 9}, "states_at_the_fermi_level_per_eV_per_atom_of_its_element": {"Zr 4d": 0.51, "Mn 3d": 0.59, "Cu 3d": 0.064, "Si 3p": 0.073}}, "ground_state": {"method": "r²SCAN", "program": "our DFT code", "energy_above_hull_meV_per_atom": 52, "magnetic_order": "antiferromagnetic"}, "notes_on_the_results": {"notes": ["Within 1.5 eV of the Fermi level the density of states, per eV and atom and averaged over about 0.1 eV, is highest (0.82) at −0.60 eV. It stays above half of that from −0.83 to −0.28 eV. Within 1.5 eV of the Fermi level it is lowest (0.22) at −0.10 eV.", "The remaining notes are on the crystal's structure and ground state.", "In its magnetic order, a distortion strains the crystal by up to 0.6% and shifts atoms by up to 0.02 Å, which is averaged out in the structure that is given."]}, "run_times": {"this_property": ["Our DFT code, r²SCAN single point with density of states (10 atoms, 500 k-points, 3,610-point k-mesh for the density of states, spin-polarised): 2.7 min on 16 vCPUs (Intel Xeon)."]}}